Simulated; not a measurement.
{"formula": "Pb2ZrTiO6", "space_group": "R3m", "property": "point defect", "of": {"defect": "Si on Ti's site"}, "method": {"name": "HSE06 supercell at one k-point, with the atoms relaxed from where r²SCAN left them after a search in PBEsol, and corrected for its size", "program": "VASP 6.6.1, with our DFT code for the band gap and the permittivities, and pydefect 0.10.1 for the correction", "known_error": "This sort of defect wasn't checked systematically, but donors' levels deeper than 0.1 eV were 0.3 eV from measured ones on average, and anion vacancies' 0.5 eV; those tests had no relaxation in the hybrid. This method failed a later check on impurities of many sorts, though it would have passed without the cases in Ge. It missed 11 of 52 measured levels, and we allowed at most a fifth. With each missed one put at a band edge, it was off by 17% of the gap on average, and a guess of mid-gap by 24%. That leaves out 54 more, which it hadn't settled or hadn't been run for. Of the 33 in hosts other than Ge it missed 2, and was off by 9%, against that guess's 24%."}, "notes": ["Charges from +4 to −2 were calculated, in a supercell of 60 atoms whose images lie 10.0 Å apart. There, at one mean-value k-point, away from Γ, VASP relaxed 35 defect structures with PBEsol, and then, with r²SCAN, the best at each charge that the defect held. A relaxation stops, often at its first step in the second functional, once it is predicted to gain under 4 meV more in the first or 8 meV in the second, and that gain is counted. One that runs out of steps may have up to 50 meV left. The size correction (after Kumagai and Oba) uses a static permittivity of 30 to 171 by axis.", "An electron that might trap itself beside it wasn't sought.", "The remaining notes are on the crystal's structure and ground state.", "In a wide-gap oxide of Ti, V, Nb, Ta, Mo or W, the gap in r²SCAN is typically 0 to 15% below the measured edge of absorption, by our tests."], "caution": "Some of these results are doubtful; see the notes after them.", "values": {"stable_charges": null, "transition_levels": null}, "structure": {"cell": {"a": 5.735, "c": 14.245}, "sites": [["Pb", "3a", 0, 0, 0], ["Pb", "3a", 0, 0, 0.4975], ["Zr", "3a", 0, 0, 0.7296], ["Ti", "3a", 0, 0, 0.2297], ["O", "9b", 0.1667, 0.8333, 0.2936], ["O", "9b", 0.1768, 0.8232, 0.7987]], "relaxed_in": "r²SCAN", "starting_structure": "a calculated one from the Materials Project"}, "ground_state": {"method": "r²SCAN", "program": "our DFT code", "energy_above_hull_meV_per_atom": 31, "magnetic_order": "none"}, "notes_on_the_results": {"notes": ["The defect's levels aren't settled, since at a charge of +4 the whole cell rearranged. Started from the same rearrangement, the perfect supercell gains nothing that matters in PBEsol, so the rearrangement is the defect's own, and reaches too far for this cell. The study goes on without counting those runs of the defect, so none of the numbers below is settled.", "VASP then relaxed the perfect cell and seven of the defect's structures in HSE06, on the same lattice. The perfect cell's atoms moved by up to 0.03 Å, which gained 0.04 eV, and the defect's structures were given the same moves beforehand. The valence-band top is the perfect cell's highest level, moved by r²SCAN's step from its k-point to the true top. The gap of 3.90 eV is HSE06's by our DFT code on r²SCAN's structure, plus the 0.02 eV by which relaxing widened it at the cell's k-point. These values leave out spin–orbit coupling, which narrows the ground state's gap by 0.04 eV.", "Its levels in HSE06 aren't settled, since the study in r²SCAN, with self-interaction taken out, traps a hole on it, and the hybrid binds it less than that study does, and by under 0.6 eV if at all, starting from a structure from that study.", "Counting from the valence-band top, the study from r²SCAN's energies, in HSE06's gap of 3.88 eV on r²SCAN's structure, has (+3/+1) at 0.18 eV; (+1/0) at 0.44 eV. That study's energy at a charge of +1 isn't plain r²SCAN's, whose self-interaction tends to spread a carrier. The trapped hole's energy is taken from its orbital, as calculated in the same structure without that carrier.", "These further numbers aren't settled. Another state at a charge of +4 isn't counted, since the whole cell rearranged before the hybrid's own relaxation. If it is counted, then by HSE06's own states, at +4, +3, +2, +1 and 0, the metastable (+1/0) lies 0.23 eV above the valence-band top, and (+4/0) lies 0.49 eV above the valence-band top.", "No functional gave this defect settled charges or levels, so there are none to compare.", "The remaining notes are on the crystal's structure and ground state.", "Another structure of this formula, one from the Materials Project in space group P4mm, lies 10 meV per atom below the crystal."]}, "run_times": {"this_property": ["Our DFT code, r²SCAN single point (10 atoms, 4×4×4 k-mesh): 6 s on 4 vCPUs (AMD EPYC).", "Our DFT code, HSE06 single point with band energies (10 atoms, 50 k-points, bands at 3 k-points): 34 s on 16 vCPUs (AMD EPYC).", "Our DFT code, r²SCAN single point with band energies (10 atoms, 5×5×5 k-mesh, bands at 4 k-points): 7 s on 4 vCPUs (AMD EPYC).", "Our DFT code, r²SCAN DFPT Γ-point phonons, permittivity and Born charges with their ground state (10 atoms, 4×4×4 k-mesh, further k-points of its own for the field's response): 17 s on 16 vCPUs (AMD EPYC).", "Our DFT code, r²SCAN DFPT Γ-point phonons with their ground state (10 atoms, 320 k-points): 36 s on 16 vCPUs (AMD EPYC).", "pydefect, finite-size charge corrections, 49 runs: 1 to 7 s each on 4 vCPUs, summing to 2.1 min.", "Its runs, timed or not, include those on the perfect crystal, and the semilocal search for the defect's structures."]}}